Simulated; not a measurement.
{"formula": "Ba5Sr4Mg", "space_group": "P4/mmm", "property": "Bader charges", "method": {"name": "r²SCAN, with Bader's analysis of the density", "program": "our DFT code", "known_error": "In our tests on over 100 crystals, our DFT code's and VASP's mean charges of an element differed by 0.01 e in the median, and by about 0.3 e at most, in perchlorates, where our DFT code's match a calculation with all the electrons."}, "notes": ["Sites are numbered by element in the order of the structure's list, and are given only where an element's atoms differ by 0.05 e or more.", "A Bader charge is not an oxidation state: in a salt it's usually smaller, and in an alloy it also counts how the atoms share the space.", "Our own script averages the atoms' charges, and gives any maximum of the density on a bond between two like atoms of a non-metal or metalloid to those atoms."], "caution": "Some of these results are doubtful; see the notes after them.", "values": {"mean_charges_e": null}, "structure": {"cell": {"a": 4.283, "c": 31.727}, "sites": [["Ba", "1a", 0, 0, 0], ["Ba", "2g", 0, 0, 0.2142], ["Ba", "2g", 0, 0, 0.4304], ["Sr", "2h", 0.5, 0.5, 0.1058], ["Sr", "2h", 0.5, 0.5, 0.3206], ["Mg", "1d", 0.5, 0.5, 0.5]], "relaxed_in": "r²SCAN", "starting_structure": "a calculated one from the Alexandria database"}, "ground_state": {"method": "r²SCAN", "program": "our DFT code", "energy_above_hull_meV_per_atom": 14, "magnetic_order": "ferrimagnetic", "kind_of_order_is_decided_in_this_method": false}, "notes_on_the_results": {"notes": ["A run for this analysis departs from the ground state's: the energy differs by over 25 meV per atom. So one of the two isn't converged, or they are in different states. For that reason its figures, which follow, don't count as the crystal's values.", "Bader charges, in e, as each element's mean: Ba +0.53, Sr −0.34 and Mg −1.27.", "Where an element's atoms differ, their charges by site are: Ba1 +0.38, Ba2 +0.39 and Ba3 +0.74.", "The atoms' regions have mean volumes, in Å³, of: Ba 50.1, Sr 69.4 and Mg 54.1.", "The remaining notes are on the crystal's structure and ground state.", "DFT often gives a metal weak moments that the real one lacks, so this one's may not be real."]}, "run_times": {"this_property": ["Our DFT code, r²SCAN single point with Bader charges, 2 runs (10 atoms, 144 k-points, spin-polarised): 68 s to 2.0 min each on 16 vCPUs (AMD EPYC)."]}}